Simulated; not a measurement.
{"formula": "CaCuMg30O32", "space_group": "P4/mmm", "property": "phonon spectrum", "method": {"name": "harmonic phonons by finite displacements in r²SCAN", "program": "The DFT code for the forces and phonopy 4.13 for the interpolation, with our own scripts for the force constants and sums", "known_error": "In our tests of r²SCAN on magnetic insulators, mostly with a U, the highest optical frequency at Γ, without any longitudinal shift, was typically 1% from the measured one and at worst 35% (17 crystals), and the entropy, which lacks the spins' part, up to 22% too low (4)."}, "notes": ["The force constants are from frozen waves at 6 distinct wavevectors, on a superlattice that is at least 16 Å across.", "The LO–TO splitting is from Born charges and ε∞ found by perturbation theory with PBEsol+U, on the crystal as relaxed in PBEsol+U, with a U of 7 eV on Cu, so the longitudinal modes and the highest frequency are less sure than the rest.", "The optical frequencies at Γ are without the shift of the longitudinal modes.", "The sums over the modes are given whether or not the crystal survives to each temperature, and leave out anharmonicity, thermal expansion and the spins' part.", "But for a few atoms, the crystal's cell is nearly 32 copies of a smaller one.", "The smaller cell's bands and phonon branches are folded into this one's zone, so a gap may be direct, or a state or mode lie at Γ, only by that folding.", "An instability between the calculated wavevectors could be missed, as could a weak one to a uniform strain.", "The Debye temperature is that of a Debye spectrum with the same mean frequency, and can lie far from the usual one, which rests on the sound waves.", "The dispersion's lines are in the reciprocal axes of the conventional cell, and run from Γ up to the wave that doubles the primitive cell. A point with * is interpolated, which is least sure for the lowest branches, and can make a real mode imaginary. At ζ = 0 the longitudinal modes have their shift for that direction. Only the lowest and the highest modes are listed, and … stands for the rest.", "The remaining notes are on the crystal's structure and ground state.", "r²SCAN can choose the wrong magnetic order, or give one to a crystal that really has none."], "caution": "The crystal's structure or ground state is in some doubt; see the notes after the results.", "values": {"has_imaginary_modes": false, "highest_frequency_cm-1": 705, "optical_frequencies_at_gamma_cm-1": [166, 166, 180, 202, 202, 209, 217, 217, 219, 219, 219, 219, 234, 234, 237, 247, 249, 257, 257, 258, 258, 259, 260, 260, 261, 263, 264, 265, 267, 268, 268, 268, 272, 273, 277, 277, 291, 291, 292, 307, 309, 309, 309, 309, 312, 313, 314, 314, 316, 316, 321, 321, 321, 324, 324, 326, 327, 329, 332, 332, 337, 337, 338, 338, 339, 345, 345, 347, 351, 351, 351, 352, 352, 354, 354, 354, 356, 356, 359, 359, 365, 368, 368, 368, 369, 369, 369, 370, 373, 378, 378, 378, 380, 380, 381, 394, 394, 395, 398, 398, 403, 403, 404, 404, 404, 404, 405, 405, 410, 410, 411, 411, 412, 412, 412, 417, 418, 418, 418, 419, 419, 421, 423, 428, 428, 431, 432, 434, 437, 443, 443, 444, 446, 448, 448, 448, 450, 450, 455, 462, 462, 462, 467, 473, 473, 480, 482, 485, 485, 485, 489, 493, 499, 499, 502, 502, 510, 521, 534, 534, 537, 537, 539, 543, 560, 567, 567, 568, 571, 571, 575, 582, 582, 582, 583, 586, 586, 590, 590, 591, 600, 603, 613, 615, 615, 622, 637, 638, 647], "highest_longitudinal_frequency_at_gamma_cm-1": 696, "frequencies_at_zone_boundary_cm-1": {"M": [97, 135, 135, 140, 154, 175, 175, 178, 181, 181, 225, 234, 237, 237, 237, 237, 237, 238, 240, 241, 251, 251, 252, 252, 253, 253, 256, 256, 259, 259, 264, 273, 275, 279, 279, 279, 284, 286, 286, 287, 288, 288, 289, 289, 292, 293, 295, 295, 301, 304, 304, 307, 309, 310, 311, 311, 311, 311, 314, 320, 320, 323, 324, 348, 349, 350, 350, 352, 356, 356, 359, 359, 360, 361, 361, 365, 365, 368, 368, 375, 376, 378, 380, 384, 384, 384, 384, 385, 385, 389, 389, 390, 391, 391, 392, 392, 392, 394, 395, 395, 395, 396, 398, 400, 400, 401, 404, 404, 406, 406, 408, 408, 411, 411, 411, 411, 412, 412, 414, 414, 414, 416, 416, 418, 420, 420, 421, 421, 421, 421, 422, 425, 431, 434, 437, 444, 452, 452, 453, 458, 458, 458, 461, 461, 464, 464, 466, 466, 467, 483, 485, 485, 485, 488, 489, 495, 495, 495, 516, 525, 525, 527, 533, 533, 539, 539, 540, 540, 548, 548, 548, 551, 551, 555, 559, 564, 567, 567, 573, 590, 610, 623, 624, 624, 625, 629, 629, 658, 667, 675, 675, 705], "X": [115, 117, 118, 120, 154, 157, 176, 186, 205, 206, 219, 222, 224, 227, 227, 233, 239, 245, 249, 252, 253, 254, 255, 260, 260, 263, 263, 263, 264, 264, 265, 266, 271, 274, 277, 278, 278, 278, 280, 282, 284, 285, 287, 289, 291, 293, 297, 299, 300, 301, 305, 309, 312, 316, 316, 319, 323, 326, 335, 335, 335, 338, 341, 344, 347, 348, 350, 350, 353, 353, 354, 355, 356, 357, 357, 358, 359, 359, 360, 361, 363, 364, 366, 367, 367, 368, 369, 370, 374, 376, 378, 380, 381, 382, 387, 389, 389, 392, 392, 392, 396, 397, 397, 397, 398, 401, 401, 401, 404, 406, 406, 407, 407, 410, 410, 412, 412, 414, 414, 416, 418, 418, 420, 421, 421, 423, 424, 433, 433, 434, 439, 440, 441, 444, 444, 446, 451, 452, 461, 462, 466, 467, 469, 469, 470, 473, 475, 476, 478, 480, 485, 485, 486, 488, 489, 493, 497, 513, 514, 516, 516, 520, 520, 527, 529, 532, 533, 542, 543, 546, 551, 554, 570, 580, 583, 583, 588, 588, 590, 592, 596, 614, 615, 618, 618, 620, 625, 631, 643, 655, 675, 698], "Z": [117, 117, 122, 122, 171, 176, 176, 183, 211, 219, 220, 222, 222, 227, 229, 229, 236, 236, 242, 251, 252, 255, 256, 256, 258, 258, 261, 261, 262, 262, 266, 266, 271, 271, 273, 273, 275, 279, 279, 283, 283, 286, 286, 289, 291, 291, 295, 299, 302, 304, 304, 312, 312, 313, 314, 314, 318, 318, 327, 332, 332, 333, 342, 342, 347, 347, 348, 348, 349, 350, 352, 354, 354, 354, 354, 356, 357, 358, 358, 360, 362, 366, 368, 368, 372, 372, 373, 380, 381, 381, 385, 385, 386, 387, 387, 391, 392, 392, 394, 394, 398, 398, 401, 401, 401, 403, 403, 403, 403, 404, 405, 411, 413, 413, 413, 413, 414, 414, 415, 418, 419, 420, 423, 423, 426, 426, 428, 428, 428, 429, 429, 433, 433, 437, 437, 449, 451, 451, 464, 464, 464, 465, 466, 466, 466, 466, 473, 476, 476, 477, 481, 482, 482, 482, 486, 493, 493, 506, 517, 517, 521, 521, 530, 530, 530, 530, 534, 534, 537, 550, 563, 570, 570, 572, 580, 580, 585, 592, 594, 594, 600, 612, 614, 614, 624, 625, 625, 628, 644, 655, 684, 694], "A": [120, 150, 150, 173, 175, 176, 176, 176, 178, 179, 179, 179, 183, 183, 183, 187, 217, 217, 243, 249, 257, 257, 257, 261, 271, 271, 273, 273, 275, 277, 279, 280, 280, 280, 280, 280, 285, 285, 286, 297, 299, 299, 310, 312, 312, 313, 314, 316, 318, 320, 320, 320, 321, 321, 323, 323, 323, 324, 324, 324, 325, 326, 326, 326, 326, 328, 330, 332, 332, 333, 333, 337, 348, 353, 353, 357, 357, 362, 362, 362, 363, 368, 368, 368, 373, 376, 381, 382, 382, 384, 389, 392, 392, 393, 393, 393, 395, 397, 398, 398, 401, 401, 404, 404, 405, 406, 410, 410, 414, 416, 417, 418, 418, 419, 420, 421, 422, 422, 422, 423, 426, 426, 428, 428, 428, 428, 428, 431, 431, 436, 436, 438, 439, 440, 440, 440, 442, 444, 444, 445, 447, 447, 448, 448, 450, 451, 451, 451, 453, 454, 454, 455, 455, 457, 464, 485, 485, 493, 534, 534, 541, 544, 544, 544, 548, 550, 551, 551, 552, 553, 555, 557, 558, 559, 559, 559, 562, 562, 562, 576, 578, 578, 582, 603, 660, 660, 669, 671, 681, 685, 685, 702], "R": [134, 138, 144, 147, 149, 169, 172, 177, 178, 205, 215, 216, 228, 229, 234, 234, 239, 240, 245, 245, 246, 249, 249, 250, 251, 255, 256, 256, 261, 268, 271, 272, 273, 276, 278, 279, 282, 282, 282, 282, 283, 289, 290, 292, 294, 296, 297, 298, 299, 301, 303, 304, 304, 304, 306, 311, 314, 314, 320, 323, 324, 327, 328, 329, 352, 353, 354, 357, 357, 358, 360, 361, 362, 363, 364, 365, 367, 368, 369, 371, 371, 375, 376, 378, 378, 381, 381, 383, 385, 385, 388, 388, 388, 389, 389, 390, 391, 392, 395, 397, 397, 398, 400, 400, 402, 403, 404, 406, 407, 407, 408, 408, 411, 412, 412, 413, 414, 414, 418, 418, 420, 421, 421, 422, 423, 423, 423, 425, 426, 427, 428, 430, 431, 433, 437, 438, 438, 439, 439, 445, 447, 450, 456, 465, 467, 471, 473, 476, 477, 478, 478, 478, 480, 483, 484, 491, 501, 502, 513, 515, 516, 517, 536, 538, 540, 541, 542, 547, 548, 549, 552, 554, 555, 559, 560, 566, 570, 570, 571, 588, 608, 618, 620, 623, 626, 632, 633, 658, 668, 680, 686, 696]}, "dispersion_cm-1": {"(ζ, 0, 0)": {"ζ = 0": [0, 0, 0, 166, 166, 180, 202, 202, 209, 217, 217, 219, 219, 219, 219, 234, 234, 237, 247, 249, "…", 622, 637, 638, 647, 693], "ζ = 1/4*": [61, 62, 84, 157, 165, 167, 182, 202, 204, 213, 215, 219, 225, 228, 230, "…", 625, 640, 649, 661, 696], "ζ = 1/2": [115, 117, 118, 120, 154, 157, 176, 186, 205, 206, 219, 222, 224, 227, 227, "…", 631, 643, 655, 675, 698]}, "(ζ, ζ, 0)": {"ζ = 0": [0, 0, 0, 166, 166, 180, 202, 202, 209, 217, 217, 219, 219, 219, 219, 234, 234, 237, 247, 249, "…", 622, 637, 638, 647, 693], "ζ = 1/4*": [63, 87, 129, 155, 160, 166, 170, 186, 192, 201, 223, 223, 226, 232, 233, "…", 642, 649, 661, 666, 700], "ζ = 1/2": [97, 135, 135, 140, 154, 175, 175, 178, 181, 181, 225, 234, 237, 237, 237, 237, 237, 238, 240, 241, "…", 629, 629, 658, 667, 675, 675, 705]}, "(0, 0, ζ)": {"ζ = 0": [0, 0, 0, 166, 166, 180, 202, 202, 209, 217, 217, 219, 219, 219, 219, 234, 234, 237, 247, 249, 257, 257, 258, 258, 259, "…", 621, 637, 638, 647, 696], "ζ = 1/4*": [62, 62, 91, 160, 160, 182, 182, 190, 217, 217, 218, 220, 225, 225, 230, 233, 236, 241, 241, 251, 251, "…", 624, 641, 651, 665, 697], "ζ = 1/2": [117, 117, 122, 122, 171, 176, 176, 183, 211, 219, 220, 221, 221, 227, 229, 229, 236, 236, 242, 251, 252, "…", 628, 644, 655, 684, 694]}}, "density_of_states": {"bin_width_cm-1": 40, "percent_of_modes": [0, 0, 1, 1, 3, 4, 10, 11, 10, 14, 16, 9, 5, 6, 5, 3, 2, 1]}, "mean_frequency_cm-1": 391, "mean_frequency_by_element_cm-1": {"Ca": 314, "Cu": 208, "Mg": 346, "O": 442}, "debye_temperature_of_the_mean_frequency_K": 751, "widest_gap_cm-1": 7, "branch_groups": [{"branches": 191, "range_cm-1": [0, 686], "kinetic_energy_percent": {"O": 50, "Mg": 47}}, {"branches": 1, "range_cm-1": [693, 705], "kinetic_energy_percent": {"O": 64, "Mg": 34}}], "zero_point_energy_meV_per_atom": 72.8, "vibrational_free_energy_meV_per_atom": {"50 K": 73, "100 K": 72, "200 K": 68, "298 K": 57, "600 K": -12, "1000 K": -159}, "vibrational_entropy_J_per_K_mol_atoms": {"50 K": 0.2, "100 K": 1.5, "200 K": 7.6, "298 K": 14.0, "600 K": 28.9, "1000 K": 41.0}, "isochoric_heat_capacity_J_per_K_mol_atoms": {"50 K": 0.5, "100 K": 4.3, "200 K": 13.6, "298 K": 18.5, "600 K": 23.1, "1000 K": 24.2}, "isochoric_specific_heat_at_298_K_J_per_g_K": 0.882, "mean_on_site_force_constant_N_per_m": {"Ca": 269, "Cu": 196, "Mg": 188, "O": 196}, "rms_displacement_along_one_axis_at_298_K_Å": {"Ca": 0.057, "Cu": 0.064, "Mg": 0.064, "O": 0.064}, "rms_displacement_along_one_axis_at_0_K_Å": {"Ca": 0.039, "Cu": 0.038, "Mg": 0.047, "O": 0.051}, "rms_displacement_by_axis_at_298_K_Å": {"Ca": {"c": 0.059, "perpendicular to c": 0.056}, "Cu": {"c": 0.054, "perpendicular to c": 0.068}, "Mg": {"c": 0.063, "perpendicular to c": 0.065}, "O": {"c": 0.063, "perpendicular to c": 0.065}}}, "structure": {"cell": {"a": 8.48, "c": 8.411}, "sites": [["Ca", "1a", 0, 0, 0], ["Cu", "1b", 0, 0, 0.5], ["Mg", "1c", 0.5, 0.5, 0], ["Mg", "1d", 0.5, 0.5, 0.5], ["Mg", "2e", 0, 0.5, 0.5], ["Mg", "2f", 0, 0.5, 0], ["Mg", "4j", 0.253, 0.253, 0], ["Mg", "4k", 0.2497, 0.2497, 0.5], ["Mg", "8s", 0.2543, 0, 0.2543], ["Mg", "8t", 0.2504, 0.5, 0.2506], ["O", "2g", 0, 0, 0.2674], ["O", "2h", 0.5, 0.5, 0.2502], ["O", "4i", 0, 0.5, 0.2509], ["O", "4l", 0.2616, 0, 0], ["O", "4m", 0.2588, 0, 0.5], ["O", "4n", 0.2521, 0.5, 0], ["O", "4o", 0.2513, 0.5, 0.5], ["O", "8r", 0.2495, 0.2495, 0.25]], "relaxed_in": "r²SCAN", "starting_structure": "a calculated one from the Materials Project"}, "ground_state": {"method": "r²SCAN", "program": "dft", "energy_above_hull_meV_per_atom": 23, "magnetic_order": "antiferromagnetic"}, "notes_on_the_results": {"notes": ["The zone's boundary is listed only where a wave doubles the cell. The softest mode there has 52% of its kinetic energy on Mg and 48% on O, and moves the atoms mostly perpendicular to c. O moves furthest.", "The forces are those of its calculated antiferromagnetic order at 0 K.", "The remaining notes are on the crystal's structure and ground state.", "Without a U, the gap in r²SCAN of a compound with moments on an open d shell can be several times too narrow."]}, "run_times": {"this_property": ["r²SCAN single point, 63 runs (spin-polarised): from 96 s (128 atoms, 32 k-points) to 6.5 min (256 atoms, 16 k-points) on 16 vCPUs (AMD EPYC), summing to 3.1 h.", "r²SCAN single point, 86 runs (256 atoms, 16 k-points, spin-polarised): 1.8 to 7.5 min each on 32 vCPUs, summing to 4.7 h.", "PBEsol+U single point, 3 runs (128 atoms, spin-polarised): from 18 s (8 k-points) to 58 s (36 k-points) on 16 vCPUs (AMD EPYC), summing to 1.7 min.", "PBEsol+U search for the lowest filling of the orbitals (128 atoms, 4 k-points, spin-polarised, light settings): 3.6 min on 32 vCPUs (AMD EPYC).", "PBEsol+U relaxation (128 atoms, 8 k-points, spin-polarised, 5 steps): 75 s on 16 vCPUs (AMD EPYC).", "PBEsol+U single point with band energies, 2 runs (128 atoms, 36 k-points, spin-polarised): 2.3 min (bands at 47 k-points) and 3.6 min (bands at 54 k-points) on 16 vCPUs (AMD EPYC).", "PBEsol+U DFPT permittivity and Born charges with their ground state (128 atoms, 18 k-points, further k-points of its own for the field's response, spin-polarised): 6.1 min on 16 vCPUs (AMD EPYC).", "phonopy, phonon spectrum and thermal properties from given force constants (64 atoms): 11 s on 4 vCPUs (AMD EPYC).", "phonopy, phonon density of states from given force constants (64 atoms): 4 s on 4 vCPUs (AMD EPYC).", "phonopy, phonon dispersion from given force constants (64 atoms): 3 s on 4 vCPUs (AMD EPYC).", "Together these used 206 vCPU-hours."]}}